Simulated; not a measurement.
{"formula": "RePOCl8", "space_group": "Pnma", "property": "orbital make-up of the electronic states", "method": {"name": "r²SCAN+rVV10, with Löwdin's projections of the states", "program": "our DFT code", "known_error": "In our tests on 61 crystals, our DFT code and VASP agreed within 0.05 eV on a centre and 1 point on a share nine times in ten, but another choice of orbitals often changes a share by 10 to 60% of itself, and typically moves a centre by 0.1 eV, or by 0.3 for an early metal's d and 0.7 for a metal's p."}, "notes": ["Our DFT code projects the states on free atoms' orbitals, made orthogonal by Löwdin's method, and our own script averages over energy, so counts and shares are approximate.", "A shell's centre is the mean energy of the middle 80% of its filled states, over all its element's atoms, and its marks are the means around their 10% and 90% points. Its count includes its share of the bonds, so a formally empty shell has one too.", "What a shell has below the lowest energy that is counted, as in the 2s bands of N, O and F, is left out, so its count can be short.", "Energies are from the valence-band top, and states are counted down to −12 eV. A shell may have gaps between its marks, so its centre is a mean and needn't be a level. Weight in a distant band can pull a mark far out, and the centre too.", "The shares of the highest filled and the lowest empty state are means over any states that are degenerate with them. Those within 0.3 eV can differ, since a flatter band nearby can outweigh that state.", "The rest of the states lies in shells that aren't named, such as most elements' outer s, or in no orbital, as between the atoms. Most metals' empty p shells aren't projected on, so their neighbours' counts and shares take in part of that weight.", "These states are calculated without spin–orbit coupling, which would split Re 5d.", "The remaining notes are on the crystal's structure and ground state.", "Without a U, the gap in r²SCAN+rVV10 of a compound with moments on an open d shell can be several times too narrow.", "The magnetic orders were compared without spin–orbit coupling, which is strong on Re, and can change which is lowest.", "r²SCAN+rVV10 can choose the wrong magnetic order, or give one to a crystal that really has none."], "caution": "The crystal's structure or ground state is in some doubt; see the notes after the results.", "values": {"filled_shells": {"Re 5d": {"electrons_per_atom": 4.8, "centre_eV": -3.84, "lower_mark_eV": -5.8, "upper_mark_eV": -0.1}, "P 3p": {"electrons_per_atom": 1.4, "centre_eV": -7.19, "lower_mark_eV": -7.8, "upper_mark_eV": -5.1}, "O 2p": {"electrons_per_atom": 4.9, "centre_eV": -5.12, "lower_mark_eV": -8.5, "upper_mark_eV": -2.5}, "Cl 3p": {"electrons_per_atom": 5.2, "centre_eV": -3.23, "lower_mark_eV": -5.9, "upper_mark_eV": -1.5}}, "shares_within_0.3_eV_of_the_valence_band_top_percent": {"Re 5d": 49, "Cl 3p": 48, "O 2p": 1, "the rest": 2}, "shares_within_0.3_eV_of_the_conduction_band_bottom_percent": {"Re 5d": 52, "Cl 3p": 45, "O 2p": 1, "the rest": 2}, "shares_of_the_highest_filled_state_percent": {"Cl 3p": 50, "Re 5d": 49, "the rest": 1}, "shares_of_the_lowest_empty_state_percent": {"Re 5d": 54, "Cl 3p": 43, "O 2p": 1, "P 3p": 1, "the rest": 2}, "other_spins_edge_below_the_valence_band_top_eV": 1.03, "other_spins_edge_above_the_conduction_band_bottom_eV": 0.72, "top_and_bottom_have_opposite_spins": false}, "structure": {"cell": {"a": 16.212, "b": 7.802, "c": 8.577}, "sites": [["Re", "4c", 0.149, 0.25, 0.0846], ["P", "4c", 0.0749, 0.25, 0.713], ["O", "4c", 0.0706, 0.25, 0.8864], ["Cl", "4c", 0.0306, 0.25, 0.2357], ["Cl", "4c", 0.23, 0.25, 0.293], ["Cl", "4c", 0.2635, 0.25, 0.915], ["Cl", "4c", 0.4621, 0.25, 0.8701], ["Cl", "8d", 0.1317, 0.0482, 0.6264], ["Cl", "8d", 0.1392, 0.5382, 0.0536]], "relaxed_in": "r²SCAN+rVV10", "starting_structure": "a measured one from the Crystallography Open Database"}, "ground_state": {"method": "r²SCAN+rVV10", "program": "our DFT code", "energy_above_hull_meV_per_atom": 0, "magnetic_order": "ferromagnetic", "kind_of_order_is_decided_in_this_method": false}, "notes_on_the_results": {"notes": ["The remaining notes are on the crystal's structure and ground state.", "The magnetic order is undecided, since the lowest states are too close to rank with confidence.", "The ground state's band edges weren't searched for again with spin–orbit coupling, so its gap with that may be too wide."]}, "run_times": {"this_property": ["Our DFT code, r²SCAN+rVV10 single point with density of states (44 atoms, 48 k-points, 196-point k-mesh for the density of states, spin-polarised): 6.5 min on 16 vCPUs (Intel Xeon)."]}}